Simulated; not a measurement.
{"material": "amorphous Ge₇Te₇₄Se₁₉", "family": "selector and phase-change alloys", "design": {"base": "Te", "second": "Ge", "second_percent": 7, "third": "Se", "third_percent": 19, "fourth": null, "fourth_percent": 0}, "nominal_atomic_percent": {"Ge": 7.0, "Se": 19.0, "Te": 74.0}, "method": "One cell of this glass, which learned potentials quenched from the melt and DFT then relaxed. One cell's values scatter about the glass's. The melts were cooled under a load, which was chosen to bring six trial glasses near their measured densities. So fast a quench leaves more disorder than a real glass has, and the composition may really crystallise or unmix. VASP then calculated the cells in r²SCAN+rVV10 at one k-point, without spin. A cell counts as relaxed if no force is over 0.15 eV/Å. A learned potential proposes how the ions follow a strain or a field, and directions in which it slides are pinned. That can leave one cell's modulus a fifth too high. The moduli are Voigt's averages, an upper bound. Neighbours are counted within 0.4 Å of the sum of their covalent radii but not across four-membered rings, and their means are over the atoms. The mean bond length averages each kind of bond's median. The formation energy is from the elements' crystals and molecules, whose runs had their own cutoff and k-meshes, with no correction. The electrons' responses are plain r²SCAN's. The spectrum is of independent electrons on a finer mesh, with the empty bands raised by HSE06's shift. Tauc's line is fitted where α is 100,000 to 400,000 per cm. The index is at 1550 nm, from that spectrum alone. The index leaves out the defects' absorption, below the Tauc gap or under 0.25 eV in r²SCAN. A nearly gapless cell's index can be a fifth from the others'.", "check_against_measurements": {"summary": "Against measurements on chalcogenide films and glasses, this method's mean error, and its root-mean-square error in a change, were: density 3% low and 4% (32 cases, and 1 with no value); Young's modulus 14% low and 20% (32 cases); index 7% high and 11% (18 cases); dielectric constant κ 4% high and 24% (8 cases, and 2 with no value); Tauc gap 22% low and 29% (27 cases). Over amorphous materials of all sorts, they were 1% high and 2% for 50 bond lengths, and 1% high and 13% for 53 coordination numbers. Between like materials the Tauc gap did no better than predicting no change. There were too few cases to judge dielectric constant κ. No formation energy or thermal conductivity was compared.", "properties": {"density": {"bar": "met", "least_change_taken_as_resolved": "10%"}, "Young's modulus": {"bar": "missed, with an error in a change of 20%, against a bar of 13% and 44% for predicting no change", "least_change_taken_as_resolved": "22%"}, "refractive index": {"bar": "missed, with an error in a change of 11%, against a bar of 3.5% and 22% for predicting no change", "least_change_taken_as_resolved": "13%"}, "mean bond length": {"bar": "missed, with an error in a change of 2.7% among films, against a bar of 2% and 22% for predicting no change", "least_change_taken_as_resolved": "4%"}, "mean coordination number": {"bar": "missed, with an error in a change of 13% (15% among films), against a bar of 10% and 69% for predicting no change", "least_change_taken_as_resolved": "17%"}}, "failed": {"Tauc gap, between like materials": "an error in a change of 29%, against a bar of 9% and 24% for predicting no change"}}, "atoms_in_the_cell": {"Ge": 7, "Se": 19, "Te": 74}, "density_g_per_cm3": 5.347, "mean_coordination": 2.28, "mean_bond_length_angstrom": 2.698, "formation_energy_ev_per_atom": 0.071, "failures": ["It gave no elastic constants. The learned potential, which proposes the ions' moves, kept sliding into other minima."], "structure_from_the_learned_potential": {"cubic_cell_side_angstrom": 15.149, "positions_angstrom": {"Ge": [[1.275, 5.341, 5.366], [4.291, 3.037, 5.421], [4.584, 0.494, 13.402], [0.901, 8.662, 6.146], [2.926, 0.291, 7.76], [1.413, 1.514, 14.592], [14.305, 6.234, 8.199]], "Se": [[5.436, 5.112, 5.692], [2.731, 7.226, 5.558], [1.215, 10.975, 6.269], [2.247, 3.45, 4.299], [3.676, 2.152, 14.876], [5.27, 1.66, 3.77], [0.734, 1.106, 8.055], [14.599, 5.743, 3.936], [7.139, 10.474, 14.947], [3.191, 13.97, 5.972], [4.316, 2.272, 7.673], [0.401, 4.423, 7.351], [3.235, 13.682, 13.443], [7.817, 13.298, 2.395], [12.477, 7.464, 7.224], [13.905, 5.339, 10.302], [1.171, 2.023, 12.268], [3.662, 5.986, 2.156], [0.448, 8.209, 8.444]], "Te": [[11.34, 3.615, 2.533], [8.014, 2.694, 13.635], [8.365, 7.212, 8.896], [3.905, 10.816, 7.882], [12.672, 2.042, 4.485], [11.953, 9.71, 13.422], [9.176, 6.25, 4.527], [0.076, 11.34, 3.498], [4.501, 6.151, 9.326], [13.041, 10.557, 9.468], [8.423, 10.227, 12.322], [1.126, 10.675, 13.269], [13.152, 7.889, 11.582], [10.887, 8.653, 3.766], [13.562, 5.896, 13.625], [5.321, 12.407, 14.916], [7.581, 6.529, 14.962], [7.026, 13.167, 4.823], [10.489, 0.537, 12.53], [14.062, 1.167, 11.463], [7.362, 0.877, 5.056], [9.672, 14.178, 6.575], [7.414, 5.376, 2.342], [3.645, 14.024, 9.865], [12.143, 13.653, 4.504], [13.425, 11.401, 1.345], [6.808, 14.853, 14.455], [7.284, 14.853, 8.057], [7.046, 3.632, 11.114], [8.844, 2.454, 9.441], [10.052, 12.044, 2.239], [5.869, 4.476, 14.285], [6.427, 10.07, 3.994], [4.748, 8.209, 1.407], [3.773, 10.604, 4.711], [6.138, 7.407, 11.146], [8.876, 2.538, 1.748], [2.995, 4.479, 10.895], [8.249, 14.031, 10.589], [6.646, 10.634, 8.318], [4.561, 9.487, 12.286], [6.45, 11.975, 11.24], [9.902, 5.988, 11.727], [1.113, 14.184, 0.168], [11.131, 3.911, 10.464], [1.283, 6.45, 11.835], [14.974, 13.002, 12.322], [2.403, 10.413, 10.675], [10.245, 13.615, 14.563], [4.843, 1.213, 10.878], [11.596, 0.221, 8.234], [12.594, 11.362, 5.981], [0.04, 12.336, 9.635], [10.894, 0.464, 1.229], [14.325, 0.251, 2.068], [2.914, 7.357, 13.943], [11.056, 12.461, 10.229], [13.745, 8.787, 0.198], [10.857, 5.812, 14.405], [14.452, 14.898, 6.213], [7.079, 8.606, 6.381], [10.373, 6.035, 7.273], [7.779, 4.088, 5.941], [14.437, 8.436, 4.075], [1.338, 14.833, 4.267], [1.435, 6.031, 0.851], [2.7, 10.039, 2.061], [11.652, 2.763, 7.003], [10.055, 10.244, 6.047], [12.254, 6.876, 1.762], [0.04, 2.838, 1.2], [9.082, 9.52, 1.465], [9.701, 9.966, 9.662], [12.638, 1.625, 13.886]]}}, "structure_relaxed_by_dft": {"cubic_cell_side_angstrom": 15.264, "positions_angstrom": {"Ge": [[0.915, 5.367, 5.683], [3.936, 3.025, 5.486], [4.935, 0.352, 13.373], [0.78, 8.622, 6.721], [2.62, 0.278, 7.788], [1.737, 1.319, 14.599], [14.301, 6.172, 8.826]], "Se": [[5.204, 5.039, 5.818], [2.474, 7.165, 5.84], [1.231, 10.908, 6.812], [1.814, 3.487, 4.5], [4.02, 1.873, 15.006], [4.843, 1.594, 3.809], [0.413, 1.105, 7.766], [14.502, 6.095, 4.149], [6.179, 10.582, 15.083], [3.009, 13.952, 6.098], [3.995, 2.258, 7.728], [15.234, 4.369, 7.632], [3.796, 13.519, 13.517], [7.635, 13.408, 2.332], [12.538, 7.527, 7.951], [14.103, 5.32, 11.013], [1.412, 1.928, 12.343], [3.851, 5.963, 2.193], [0.511, 8.023, 9.018]], "Te": [[11.561, 3.762, 2.259], [8.08, 2.752, 13.655], [8.581, 6.865, 8.663], [4.43, 11.275, 7.892], [12.822, 2.09, 4.082], [12.612, 10.491, 13.85], [8.848, 6.049, 4.258], [0.217, 11.408, 4.08], [4.485, 6.122, 9.42], [13.554, 10.742, 9.628], [8.714, 10.209, 12.266], [1.475, 10.894, 13.167], [13.321, 8.506, 12.158], [10.714, 8.592, 3.466], [13.383, 6.387, 14.287], [5.48, 12.901, 0.367], [7.448, 6.526, 14.97], [6.652, 13.117, 4.716], [10.926, 1.44, 12.465], [14.221, 1.26, 12.008], [6.937, 0.658, 5.009], [9.416, 14.111, 6.596], [7.347, 4.997, 2.086], [3.322, 14.285, 9.979], [12.158, 13.337, 4.248], [13.631, 12.061, 1.97], [7.235, 15.187, 14.494], [7.37, 14.809, 8.369], [7.154, 3.646, 11.099], [8.958, 2.491, 9.412], [9.661, 12.056, 1.506], [5.769, 4.36, 14.427], [6.2, 9.735, 3.857], [4.739, 8.356, 1.474], [3.727, 10.332, 4.991], [6.276, 7.3, 11.112], [9.327, 2.214, 1.58], [2.973, 4.569, 11.117], [8.551, 14.205, 10.815], [7.012, 10.502, 8.346], [4.805, 9.578, 12.005], [6.828, 12.071, 11.454], [10.127, 6.256, 11.596], [1.472, 14.118, 0.186], [11.241, 4.039, 10.402], [1.201, 6.447, 12.082], [0.146, 13.256, 12.435], [2.977, 10.163, 10.085], [10.882, 14.227, 13.832], [4.959, 1.169, 10.874], [11.515, 0.24, 7.849], [12.502, 11.301, 6.081], [0.122, 12.812, 9.699], [10.905, 15.142, 1.196], [14.586, 15.207, 1.681], [2.814, 7.726, 14.252], [11.417, 12.469, 10.177], [15.009, 10.13, 15.241], [10.53, 5.924, 14.321], [14.359, 14.851, 6.041], [7.213, 8.347, 6.475], [10.675, 6.075, 7.005], [7.54, 3.983, 5.668], [14.078, 8.571, 4.828], [1.238, 14.611, 4.198], [1.586, 6.229, 1.025], [2.416, 9.943, 2.425], [11.434, 2.662, 6.493], [9.992, 10.006, 5.877], [12.985, 7.715, 1.384], [0.224, 2.643, 0.984], [8.818, 9.414, 1.565], [10.01, 10.039, 9.826], [12.984, 2.481, 14.189]]}}, "run_times": ["melt and quench on a learned NEP in LAMMPS, and an anneal on PET-MAD-S 1.6, 6 runs (100 atoms): 1,267 to 1,503 s each on 4 vCPUs (AMD EPYC).", "r²SCAN+rVV10 relaxation in VASP, 6 runs (100 atoms): 1,255 to 6,110 s each on 16 vCPUs (AMD EPYC, Intel Xeon).", "a step, with no result, 4 runs: 80 to 133 s each on 16 vCPUs (AMD EPYC, Intel Xeon).", "r²SCAN+rVV10 elastic constants in VASP, 5 runs (100 atoms): 1,435 to 2,701 s each on 16 vCPUs (AMD EPYC, Intel Xeon).", "HSE06 levels in VASP, 4 runs (100 atoms): 175 to 377 s each on 16 vCPUs (AMD EPYC, Intel Xeon).", "r²SCAN optical spectrum in VASP, 4 runs (100 atoms): 482 to 1,005 s each on 16 vCPUs (AMD EPYC, Intel Xeon).", "r²SCAN+rVV10 elastic constants in VASP, with no result: 251 s on 16 vCPUs (AMD EPYC)."]}